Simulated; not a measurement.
{"formula": "ScHf2Zn", "space_group": "I4/mmm", "property": "electric field gradients and quadrupole couplings", "method": {"name": "r²SCAN", "program": "dft", "known_error": "In our tests on 74 crystals, none a known magnet or with a U, 83 quadrupole couplings lay typically 10% from the measured ones, but small ones can be far off, and in four salts with nearly degenerate d orbitals Fe's Mössbauer splittings were mostly 1.6 to 3 times too large."}, "notes": ["The gradients are for atoms at rest. Vzz is the tensor's principal value of largest size. A coupling is the size of eQVzz/h, for the isotope's tabulated quadrupole moment Q (Stone, IAEA, INDC(NDS)-0833, 2021). A site's number counts its element's sites in the structure's order.", "Spin–orbit coupling is left out, which can move the gradients at and beside Hf. In our tests it moved some heavy elements' by next to nothing, and Bi's in Bi₂Se₃ by over half.", "The gradients are those of the magnetic state, whose order, uneven filling of the orbitals or slight distortion can give a site a gradient or an asymmetry that the structure's symmetry forbids. Where it makes a site's atoms differ, the largest is given. An NQR line leaves out the hyperfine field of that order, which would split it."], "caution": "Some of these results are doubtful; see the notes after them.", "values": {"sites": {"Sc": {"Vzz_1e21_V_per_m2": 0.08, "asymmetry": 0.0, "Vzz_axis": "along c", "isotope": "45Sc", "quadrupole_coupling_size_MHz": 0.436, "highest_NQR_line_MHz": 0.093}, "Hf1": {"Vzz_1e21_V_per_m2": -3.34, "asymmetry": 0.68, "isotope": "177Hf", "quadrupole_coupling_size_MHz": 272, "highest_NQR_line_MHz": 55.4}, "Hf2": {"Vzz_1e21_V_per_m2": -3.38, "asymmetry": 0.0, "isotope": "177Hf", "quadrupole_coupling_size_MHz": 276, "highest_NQR_line_MHz": 59.1}, "Zn": {"Vzz_1e21_V_per_m2": -1.88, "asymmetry": 0.0, "isotope": "67Zn", "quadrupole_coupling_size_MHz": 5.54, "highest_NQR_line_MHz": 1.66}}}, "structure": {"cell": {"a": 4.531, "c": 15.937}, "sites": [["Sc", "4e", 0, 0, 0.139], ["Hf", "4c", 0, 0.5, 0], ["Hf", "4e", 0, 0, 0.3651], ["Zn", "4d", 0, 0.5, 0.25]], "relaxed_in": "r²SCAN", "starting_structure": "a calculated one from the Alexandria database"}, "ground_state": {"method": "r²SCAN", "program": "dft", "energy_above_hull_meV_per_atom": 68, "magnetic_order": "ferromagnetic", "kind_of_order_is_decided_in_this_method": false}, "notes_on_the_results": {"notes": ["At Hf1, Hf2 and Zn, a coarser mesh of k-points may change the gradient by up to a quarter, or by 0.04 × 10²¹ V/m² where it is small.", "The remaining notes are on the crystal's structure and ground state.", "The magnetic order is undecided, since the lowest states are too close to rank with confidence. DFT often gives a metal weak moments that the real one lacks, so this one's may not be real."]}, "run_times": {"this_property": ["r²SCAN single point with electric field gradients, 2 runs (8 atoms, spin-polarised): 43 s (1,125 k-points) and 48 s (2,700 k-points) on 16 vCPUs."]}}